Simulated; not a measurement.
{"material": "amorphous Si₀.₇Hf₀.₃O₂ on GaAs", "family": "amorphous insulators on silicon, germanium and other cubic channels", "design": {"channel": "GaAs", "host": "Si", "guest": "Hf", "share": 0.3, "nitrogen": 0}, "what": "one periodic stack of amorphous Si₀.₇Hf₀.₃O₂ and GaAs(001), with two interfaces", "formula": "Ga48Hf14As40O106Si33", "method": "A stack is periodic, with two abrupt interfaces on GaAs(001), and has no native oxide, interlayer, hydrogen or fixed charge. Both of the channel's faces end in Ga. The insulator has just enough extra anions to take the electrons of the faces' cut bonds. The insulator was melted and quenched between the faces by the learned potential PET-MAD, with every mass set to 25 u, under restraints that keep the channel whole, its back bonds free of anions, the anions apart and the film unpolarised. Then r²SCAN relaxed it for up to about eight steps at one k-point, with the channel's inner planes held, and lined up the two sides by the potentials at their atoms. The insulator's edges are medians over 6 cells of the glass alone, which PET-MAD quenched and r²SCAN relaxed. They are from PBE0 with 1/ε∞ of exact exchange, in one snapshot of PET-MAD's zero-point and 300 K vibrations. The channel's edges are HSE06's at r²SCAN's lattice, with the valence edge raised as spin–orbit coupling raises r²SCAN's. The code is our DFT code, but for the channel's lattice and spin–orbit shift and the glass's ε∞, which are VASP's.", "check_against_measurements": {"summary": "This method failed its check, against internal photoemission from one group on 12 channels and photoemission from seven groups on silicon. Between channels, a change in the insulator's conduction edge over the channel's valence edge was 0.68 eV off (root mean square), where 0.5 was allowed and predicting no change gives 0.70. A change of insulator was 0.69 eV off for electrons, against 0.64, and 0.87 for holes, against 0.92. Without silica, both were about twice as far off as predicting no change. Against internal photoemission, the conduction edges of insulators other than silica lay 0.5 eV too low on silicon, on average, and 0.5 eV too high on germanium. Barriers for holes were 0.7 eV too high on average, and Al₂O₃'s and HfO₂'s on silicon 0.9 to 2.3 eV too high. Nine of the alloy channels weren't compared, SiGe among them. The channel's gap, which the barrier for electrons subtracts, is unchecked, as are the density, the permittivity and the bonds.", "properties": {}}, "caveats": ["The potential feels no long-range field, and it sets where the ions near the interface end up, and so the interface's dipole. Melting eight pairs again in r²SCAN moved their mean barriers by up to 0.7 eV, and the standard errors leave that out.", "A stack has a gap if r²SCAN gives it over 0.3 eV at its one k-point. The others are averaged in, and the mean is unsound if they are the majority.", "By our own rule, a cell is partly crystallised if its cations' strongest Bragg peak is over half a perfect crystal's. Glassy ones have 0.15 to 0.4 of it, and some lie between.", "The hybrid's gaps of these glasses can miss those of real films by about 2 eV either way. Silica's is 9.9 eV against a measured 8.9 (Afanas'ev and Stesmans, 2000)."], "this_stack": {"electron_barrier_ev": 2.669, "hole_barrier_ev": 4.545, "r2scan_gap_at_one_k_point_ev": 1.872}, "mean_of_all_stacks": {"electron_barrier_ev": 3.045, "hole_barrier_ev": 4.17, "percent_with_a_gap": 100.0}, "partly_crystallised": false, "strongest_bragg_peak_of_the_cations": 0.238, "mean_atom_of_the_channel_faces": {"bonds_to_insulator_anions": 2.0, "bonds_to_insulator_cations": 0.062, "bonds_along_the_face": 0.0, "share_with_under_four_bonds": 0.0}, "largest_force_left_ev_angstrom": 0.097, "quench_ps": 13.8, "structure_from_learned_potential": {"lattice_angstrom": [[11.336, 0.0, 0.0], [0.0, 11.336, 0.0], [0.0, 0.0, 33.3]], "sites_fractional": [["Ga", 0.0281, 0.0372, 0.4288], ["Ga", 0.2446, 0.2341, 0.4289], ["Ga", 0.0029, 0.5205, 0.4207], ["Ga", 0.24, 0.7385, 0.4203], ["Ga", 0.4847, 0.0045, 0.4328], ["Ga", 0.7699, 0.2374, 0.4214], ["Ga", 0.5318, 0.5214, 0.4275], ["Ga", 0.7128, 0.7454, 0.427], ["As", 0.1288, 0.3758, 0.386], ["As", 0.3808, 0.1325, 0.3852], ["As", 0.1242, 0.8846, 0.3857], ["As", 0.3854, 0.6249, 0.3832], ["As", 0.6319, 0.3712, 0.3854], ["As", 0.8948, 0.1256, 0.3781], ["As", 0.6122, 0.8863, 0.3843], ["As", 0.863, 0.6363, 0.3838], ["Ga", 0.0088, 0.2574, 0.3387], ["Ga", 0.2533, 0.0036, 0.342], ["Ga", 0.999, 0.754, 0.342], ["Ga", 0.2544, 0.5017, 0.3418], ["Ga", 0.5046, 0.2563, 0.3413], ["Ga", 0.7516, 0.9999, 0.3414], ["Ga", 0.5003, 0.755, 0.3404], ["Ga", 0.7509, 0.4988, 0.3415], ["As", 0.125, 0.125, 0.2979], ["As", 0.375, 0.375, 0.2979], ["As", 0.125, 0.625, 0.2979], ["As", 0.375, 0.875, 0.2979], ["As", 0.625, 0.125, 0.2979], ["As", 0.875, 0.375, 0.2979], ["As", 0.625, 0.625, 0.2979], ["As", 0.875, 0.875, 0.2979], ["Ga", 0.0, 0.0, 0.2553], ["Ga", 0.25, 0.25, 0.2553], ["Ga", 0.0, 0.5, 0.2553], ["Ga", 0.25, 0.75, 0.2553], ["Ga", 0.5, 0.0, 0.2553], ["Ga", 0.75, 0.25, 0.2553], ["Ga", 0.5, 0.5, 0.2553], ["Ga", 0.75, 0.75, 0.2553], ["As", 0.125, 0.375, 0.2128], ["As", 0.375, 0.125, 0.2128], ["As", 0.125, 0.875, 0.2128], ["As", 0.375, 0.625, 0.2128], ["As", 0.625, 0.375, 0.2128], ["As", 0.875, 0.125, 0.2128], ["As", 0.625, 0.875, 0.2128], ["As", 0.875, 0.625, 0.2128], ["Ga", 0.0, 0.25, 0.1702], ["Ga", 0.25, 0.0, 0.1702], ["Ga", 0.0, 0.75, 0.1702], ["Ga", 0.25, 0.5, 0.1702], ["Ga", 0.5, 0.25, 0.1702], ["Ga", 0.75, 0.0, 0.1702], ["Ga", 0.5, 0.75, 0.1702], ["Ga", 0.75, 0.5, 0.1702], ["As", 0.125, 0.125, 0.1277], ["As", 0.375, 0.375, 0.1277], ["As", 0.125, 0.625, 0.1277], ["As", 0.375, 0.875, 0.1277], ["As", 0.625, 0.125, 0.1277], ["As", 0.875, 0.375, 0.1277], ["As", 0.625, 0.625, 0.1277], ["As", 0.875, 0.875, 0.1277], ["Ga", 0.9979, 0.9988, 0.0844], ["Ga", 0.2565, 0.2465, 0.0862], ["Ga", 0.0085, 0.493, 0.0847], ["Ga", 0.2557, 0.7439, 0.0841], ["Ga", 0.5086, 0.9909, 0.0872], ["Ga", 0.7589, 0.2483, 0.0844], ["Ga", 0.5021, 0.4986, 0.0852], ["Ga", 0.7524, 0.7511, 0.0847], ["As", 0.1424, 0.3728, 0.0436], ["As", 0.3943, 0.1225, 0.0476], ["As", 0.1249, 0.8699, 0.043], ["As", 0.3805, 0.6176, 0.0401], ["As", 0.63, 0.3724, 0.0439], ["As", 0.8828, 0.1275, 0.0383], ["As", 0.63, 0.8809, 0.0401], ["As", 0.8798, 0.6219, 0.0451], ["Ga", 0.0434, 0.2317, 0.9999], ["Ga", 0.2524, 0.0117, 0.0114], ["Ga", 0.9867, 0.7548, 0.0015], ["Ga", 0.2899, 0.4598, 0.9962], ["Ga", 0.5023, 0.2535, 0.0008], ["Ga", 0.7151, 0.0466, 0.999], ["Ga", 0.5217, 0.7316, 0.0012], ["Ga", 0.7395, 0.5137, 0.0045], ["O", 0.0122, 0.286, 0.509], ["O", 0.8058, 0.7111, 0.6516], ["O", 0.9288, 0.9228, 0.903], ["O", 0.7274, 0.7989, 0.9208], ["O", 0.6393, 0.3929, 0.5757], ["Si", 0.5611, 0.0382, 0.606], ["O", 0.1528, 0.0773, 0.6193], ["O", 0.0915, 0.9822, 0.7787], ["O", 0.6924, 0.3054, 0.6846], ["O", 0.4524, 0.6167, 0.7591], ["O", 0.8242, 0.4006, 0.5288], ["O", 0.0957, 0.8049, 0.8294], ["O", 0.2941, 0.0312, 0.807], ["O", 0.253, 0.4825, 0.5069], ["O", 0.29, 0.692, 0.7238], ["O", 0.2261, 0.5226, 0.9506], ["O", 0.9059, 0.3335, 0.8212], ["O", 0.0092, 0.6915, 0.6935], ["O", 0.0113, 0.6614, 0.6174], ["Si", 0.5225, 0.4684, 0.5638], ["O", 0.5186, 0.0691, 0.4824], ["Si", 0.3765, 0.7428, 0.76], ["O", 0.8957, 0.9351, 0.8211], ["O", 0.2928, 0.2699, 0.485], ["O", 0.961, 0.4226, 0.8949], ["O", 0.9713, 0.5789, 0.8287], ["Si", 0.9564, 0.5598, 0.8761], ["Hf", 0.3459, 0.848, 0.5919], ["Si", 0.9172, 0.38, 0.4925], ["Hf", 0.6865, 0.632, 0.9206], ["O", 0.1, 0.6059, 0.7665], ["O", 0.9984, 0.2441, 0.6199], ["O", 0.1912, 0.1526, 0.987], ["O", 0.8995, 0.5012, 0.6632], ["O", 0.5562, 0.5747, 0.5333], ["Si", 0.0415, 0.7496, 0.5815], ["Si", 0.5558, 0.717, 0.534], ["Si", 0.7793, 0.0208, 0.8186], ["O", 0.882, 0.8553, 0.9786], ["O", 0.3602, 0.9118, 0.4509], ["Hf", 0.2283, 0.108, 0.9288], ["O", 0.3966, 0.3525, 0.98], ["O", 0.9735, 0.135, 0.8636], ["O", 0.4249, 0.5487, 0.6786], ["O", 0.8352, 0.6141, 0.8898], ["O", 0.2303, 0.1466, 0.738], ["O", 0.7979, 0.2202, 0.5805], ["O", 0.3211, 0.5876, 0.8529], ["O", 0.3152, 0.8903, 0.5338], ["O", 0.3053, 0.4406, 0.7319], ["O", 0.235, 0.7491, 0.931], ["Si", 0.6819, 0.1677, 0.6725], ["Si", 0.7317, 0.3135, 0.5509], ["O", 0.8186, 0.1353, 0.7915], ["O", 0.3899, 0.4086, 0.8952], ["Si", 0.5596, 0.3259, 0.8397], ["O", 0.3937, 0.1699, 0.915], ["O", 0.6603, 0.296, 0.8068], ["O", 0.6823, 0.951, 0.7918], ["O", 0.047, 0.1055, 0.9356], ["O", 0.4401, 0.4324, 0.4606], ["O", 0.1177, 0.6309, 0.4363], ["O", 0.4599, 0.7922, 0.955], ["O", 0.5329, 0.6007, 0.8951], ["O", 0.6791, 0.5744, 0.7003], ["O", 0.4648, 0.5225, 0.6038], ["Si", 0.9303, 0.639, 0.6563], ["Hf", 0.1655, 0.6147, 0.8257], ["O", 0.7553, 0.0129, 0.9455], ["Si", 0.4477, 0.6239, 0.6379], ["O", 0.481, 0.7625, 0.572], ["O", 0.1256, 0.8649, 0.5961], ["O", 0.4346, 0.3798, 0.5396], ["O", 0.7861, 0.4746, 0.9504], ["O", 0.8576, 0.3423, 0.451], ["O", 0.8923, 0.5679, 0.7454], ["O", 0.5863, 0.1464, 0.6365], ["O", 0.4896, 0.7746, 0.4955], ["Si", 0.0762, 0.0012, 0.5873], ["O", 0.9263, 0.8131, 0.5645], ["Si", 0.0131, 0.0353, 0.8949], ["Hf", 0.1489, 0.1907, 0.5168], ["Hf", 0.7853, 0.4426, 0.7031], ["O", 0.6126, 0.1604, 0.9719], ["O", 0.3665, 0.881, 0.8862], ["Hf", 0.2085, 0.3059, 0.7136], ["O", 0.9811, 0.3513, 0.9697], ["O", 0.1411, 0.1303, 0.4547], ["O", 0.4384, 0.9733, 0.6172], ["Si", 0.1884, 0.0909, 0.7802], ["Si", 0.0077, 0.8799, 0.7981], ["O", 0.4335, 0.2518, 0.84], ["O", 0.8265, 0.3538, 0.7551], ["Si", 0.7963, 0.9927, 0.4699], ["O", 0.5509, 0.0848, 0.5599], ["Si", 0.3626, 0.3941, 0.4978], ["O", 0.6391, 0.6279, 0.9801], ["O", 0.263, 0.7331, 0.4784], ["O", 0.1517, 0.9936, 0.8827], ["O", 0.6442, 0.0798, 0.709], ["Si", 0.3461, 0.8392, 0.9324], ["O", 0.131, 0.1997, 0.8044], ["O", 0.4523, 0.8606, 0.7516], ["O", 0.9902, 0.5024, 0.4809], ["O", 0.5236, 0.4632, 0.8346], ["O", 0.1309, 0.4344, 0.8214], ["O", 0.6141, 0.2936, 0.8834], ["Si", 0.9936, 0.6716, 0.7409], ["Hf", 0.0662, 0.2802, 0.8497], ["O", 0.6364, 0.6226, 0.449], ["O", 0.7342, 0.0146, 0.5174], ["Si", 0.6096, 0.105, 0.5163], ["Hf", 0.6082, 0.9333, 0.7394], ["Si", 0.3597, 0.8358, 0.4919], ["O", 0.7254, 0.0962, 0.4468], ["O", 0.6879, 0.7663, 0.54], ["Hf", 0.9872, 0.4487, 0.7787], ["O", 0.2165, 0.2512, 0.8843], ["O", 0.1028, 0.0399, 0.5421], ["Hf", 0.7751, 0.8938, 0.5628], ["Hf", 0.6873, 0.159, 0.9112], ["O", 0.7264, 0.0637, 0.8618], ["O", 0.092, 0.612, 0.8889], ["O", 0.5696, 0.6985, 0.6457], ["O", 0.6642, 0.2374, 0.5161], ["O", 0.112, 0.6804, 0.5476], ["Si", 0.1424, 0.2233, 0.6163], ["Si", 0.7967, 0.2744, 0.7945], ["O", 0.6759, 0.9503, 0.6064], ["O", 0.2982, 0.7603, 0.8013], ["Si", 0.3639, 0.2735, 0.883], ["O", 0.822, 0.254, 0.9237], ["O", 0.3372, 0.711, 0.6293], ["O", 0.2033, 0.2839, 0.6548], ["Si", 0.8859, 0.3753, 0.9358], ["O", 0.2962, 0.9596, 0.9569], ["Hf", 0.2563, 0.8974, 0.8406], ["Si", 0.1527, 0.633, 0.9356], ["Si", 0.4387, 0.5221, 0.8694], ["O", 0.6749, 0.8085, 0.7074], ["O", 0.0383, 0.66, 0.9618], ["Si", 0.827, 0.89, 0.9358], ["Si", 0.6802, 0.699, 0.6763], ["Hf", 0.1427, 0.6042, 0.4962], ["O", 0.1875, 0.2566, 0.5718], ["O", 0.7721, 0.8561, 0.4619], ["O", 0.962, 0.7944, 0.7627], ["O", 0.9326, 0.0305, 0.5959], ["O", 0.8137, 0.1345, 0.6545], ["O", 0.9353, 0.0153, 0.4732], ["Si", 0.3668, 0.5656, 0.722], ["O", 0.0609, 0.3621, 0.7341], ["Si", 0.8842, 0.1614, 0.6136]]}, "structure_after_r2scan": {"lattice_angstrom": [[11.336, 0.0, 0.0], [0.0, 11.336, 0.0], [0.0, 0.0, 33.3]], "sites_fractional": [["Ga", 0.0214, 0.0303, 0.4277], ["Ga", 0.2382, 0.2271, 0.4279], ["Ga", 0.9954, 0.5124, 0.4195], ["Ga", 0.2315, 0.7322, 0.4184], ["Ga", 0.4789, 0.996, 0.4297], ["Ga", 0.7642, 0.2323, 0.4195], ["Ga", 0.5274, 0.514, 0.4271], ["Ga", 0.7088, 0.7385, 0.426], ["As", 0.1256, 0.3714, 0.3859], ["As", 0.3766, 0.1293, 0.3841], ["As", 0.1192, 0.8803, 0.3845], ["As", 0.3813, 0.6204, 0.3836], ["As", 0.6284, 0.3674, 0.3845], ["As", 0.8914, 0.1214, 0.3769], ["As", 0.6089, 0.8805, 0.3833], ["As", 0.8591, 0.6325, 0.3832], ["Ga", 0.0066, 0.255, 0.3384], ["Ga", 0.2502, 0.0005, 0.3415], ["Ga", 0.9958, 0.7504, 0.3414], ["Ga", 0.2517, 0.4985, 0.3417], ["Ga", 0.5014, 0.2529, 0.3407], ["Ga", 0.7481, 0.9964, 0.3411], ["Ga", 0.4963, 0.7502, 0.34], ["Ga", 0.7476, 0.4959, 0.341], ["As", 0.125, 0.125, 0.2979], ["As", 0.375, 0.375, 0.2979], ["As", 0.125, 0.625, 0.2979], ["As", 0.375, 0.875, 0.2979], ["As", 0.625, 0.125, 0.2979], ["As", 0.875, 0.375, 0.2979], ["As", 0.625, 0.625, 0.2979], ["As", 0.875, 0.875, 0.2979], ["Ga", 0.0, 0.0, 0.2553], ["Ga", 0.25, 0.25, 0.2553], ["Ga", 0.0, 0.5, 0.2553], ["Ga", 0.25, 0.75, 0.2553], ["Ga", 0.5, 0.0, 0.2553], ["Ga", 0.75, 0.25, 0.2553], ["Ga", 0.5, 0.5, 0.2553], ["Ga", 0.75, 0.75, 0.2553], ["As", 0.125, 0.375, 0.2128], ["As", 0.375, 0.125, 0.2128], ["As", 0.125, 0.875, 0.2128], ["As", 0.375, 0.625, 0.2128], ["As", 0.625, 0.375, 0.2128], ["As", 0.875, 0.125, 0.2128], ["As", 0.625, 0.875, 0.2128], ["As", 0.875, 0.625, 0.2128], ["Ga", 0.0, 0.25, 0.1702], ["Ga", 0.25, 0.0, 0.1702], ["Ga", 0.0, 0.75, 0.1702], ["Ga", 0.25, 0.5, 0.1702], ["Ga", 0.5, 0.25, 0.1702], ["Ga", 0.75, 0.0, 0.1702], ["Ga", 0.5, 0.75, 0.1702], ["Ga", 0.75, 0.5, 0.1702], ["As", 0.125, 0.125, 0.1277], ["As", 0.375, 0.375, 0.1277], ["As", 0.125, 0.625, 0.1277], ["As", 0.375, 0.875, 0.1277], ["As", 0.625, 0.125, 0.1277], ["As", 0.875, 0.375, 0.1277], ["As", 0.625, 0.625, 0.1277], ["As", 0.875, 0.875, 0.1277], ["Ga", 0.9937, 0.0006, 0.0844], ["Ga", 0.2518, 0.2498, 0.086], ["Ga", 0.0036, 0.4967, 0.0848], ["Ga", 0.2505, 0.7467, 0.0841], ["Ga", 0.503, 0.9951, 0.0863], ["Ga", 0.7546, 0.2496, 0.0847], ["Ga", 0.4975, 0.5015, 0.085], ["Ga", 0.7477, 0.7541, 0.0843], ["As", 0.1349, 0.3756, 0.0431], ["As", 0.383, 0.1235, 0.0457], ["As", 0.1141, 0.8678, 0.0421], ["As", 0.3697, 0.6176, 0.0398], ["As", 0.621, 0.3699, 0.044], ["As", 0.8713, 0.1254, 0.0382], ["As", 0.6205, 0.8807, 0.0388], ["As", 0.8701, 0.6202, 0.0442], ["Ga", 0.027, 0.2358, 0.0023], ["Ga", 0.2373, 0.0124, 0.0106], ["Ga", 0.9707, 0.7564, 0.0006], ["Ga", 0.2787, 0.4621, 0.9946], ["Ga", 0.4896, 0.2559, 0.9998], ["Ga", 0.7019, 0.0464, 0.9979], ["Ga", 0.5059, 0.7341, 0.0002], ["Ga", 0.7247, 0.5136, 0.0047], ["O", 0.0049, 0.2772, 0.507], ["O", 0.7828, 0.6974, 0.6484], ["O", 0.9001, 0.9065, 0.9007], ["O", 0.6994, 0.7906, 0.922], ["O", 0.6289, 0.3856, 0.5732], ["Si", 0.5452, 0.0277, 0.6026], ["O", 0.1324, 0.0667, 0.6178], ["O", 0.0726, 0.9685, 0.7791], ["O", 0.6787, 0.2899, 0.682], ["O", 0.4231, 0.6101, 0.756], ["O", 0.8152, 0.3895, 0.5268], ["O", 0.0691, 0.7911, 0.8279], ["O", 0.2691, 0.0295, 0.8076], ["O", 0.2506, 0.4805, 0.5028], ["O", 0.2617, 0.6868, 0.7206], ["O", 0.2006, 0.5189, 0.9504], ["O", 0.8724, 0.3237, 0.821], ["O", 0.9833, 0.6819, 0.6918], ["O", 0.9923, 0.6512, 0.6157], ["Si", 0.5102, 0.4595, 0.5623], ["O", 0.5103, 0.057, 0.4799], ["Si", 0.3491, 0.7376, 0.7569], ["O", 0.8707, 0.9279, 0.8184], ["O", 0.2841, 0.2628, 0.4841], ["O", 0.9339, 0.4163, 0.8939], ["O", 0.9409, 0.5701, 0.8278], ["Si", 0.9285, 0.5537, 0.8756], ["Hf", 0.3296, 0.8385, 0.5882], ["Si", 0.9104, 0.3721, 0.4909], ["Hf", 0.6592, 0.6236, 0.9207], ["O", 0.0718, 0.5953, 0.7653], ["O", 0.978, 0.2322, 0.6162], ["O", 0.168, 0.1488, 0.9853], ["O", 0.8797, 0.4894, 0.6613], ["O", 0.5409, 0.5649, 0.531], ["Si", 0.0258, 0.7372, 0.5793], ["Si", 0.5412, 0.7074, 0.5314], ["Si", 0.7523, 0.0117, 0.8168], ["O", 0.8591, 0.8516, 0.9785], ["O", 0.3524, 0.9046, 0.4474], ["Hf", 0.1976, 0.0967, 0.9281], ["O", 0.3907, 0.3607, 0.9781], ["O", 0.9432, 0.124, 0.8643], ["O", 0.3971, 0.5415, 0.6761], ["O", 0.8078, 0.6091, 0.8893], ["O", 0.2014, 0.1416, 0.7385], ["O", 0.7791, 0.2061, 0.5772], ["O", 0.2947, 0.5821, 0.8505], ["O", 0.3063, 0.8871, 0.5306], ["O", 0.2733, 0.4353, 0.729], ["O", 0.2188, 0.7393, 0.9254], ["Si", 0.6655, 0.1527, 0.6695], ["Si", 0.719, 0.3045, 0.548], ["O", 0.7884, 0.1273, 0.7894], ["O", 0.355, 0.4028, 0.8939], ["Si", 0.5271, 0.3158, 0.8394], ["O", 0.3607, 0.1647, 0.9149], ["O", 0.6266, 0.2843, 0.806], ["O", 0.6572, 0.9399, 0.7893], ["O", 0.0187, 0.0847, 0.9354], ["O", 0.4401, 0.4177, 0.4595], ["O", 0.1095, 0.6245, 0.4341], ["O", 0.4387, 0.7888, 0.9535], ["O", 0.5043, 0.5909, 0.8951], ["O", 0.655, 0.5586, 0.6959], ["O", 0.4544, 0.5132, 0.6026], ["Si", 0.9088, 0.6277, 0.654], ["Hf", 0.1367, 0.6037, 0.8246], ["O", 0.735, 0.0073, 0.9439], ["Si", 0.4264, 0.6151, 0.6356], ["O", 0.4652, 0.7526, 0.5691], ["O", 0.1076, 0.8542, 0.5935], ["O", 0.4217, 0.3699, 0.5389], ["O", 0.764, 0.4697, 0.9502], ["O", 0.8529, 0.3375, 0.4487], ["O", 0.865, 0.559, 0.7433], ["O", 0.5693, 0.135, 0.6336], ["O", 0.4767, 0.7641, 0.4924], ["Si", 0.06, 0.9908, 0.5848], ["O", 0.9101, 0.7974, 0.5611], ["Si", 0.9845, 0.0199, 0.894], ["Hf", 0.1403, 0.1812, 0.5154], ["Hf", 0.7646, 0.431, 0.701], ["O", 0.5962, 0.1583, 0.9706], ["O", 0.3438, 0.8796, 0.8839], ["Hf", 0.1768, 0.2986, 0.7131], ["O", 0.9587, 0.3431, 0.9684], ["O", 0.1352, 0.1224, 0.4532], ["O", 0.4218, 0.9636, 0.6133], ["Si", 0.1612, 0.0846, 0.7808], ["Si", 0.9831, 0.8685, 0.7971], ["O", 0.3994, 0.2449, 0.8396], ["O", 0.793, 0.348, 0.7551], ["Si", 0.7886, 0.9881, 0.4682], ["O", 0.5372, 0.0781, 0.557], ["Si", 0.3563, 0.3859, 0.4959], ["O", 0.62, 0.6239, 0.9803], ["O", 0.25, 0.7301, 0.4765], ["O", 0.1219, 0.9813, 0.88], ["O", 0.6263, 0.064, 0.7057], ["Si", 0.3251, 0.8342, 0.9301], ["O", 0.0943, 0.189, 0.8041], ["O", 0.4286, 0.8522, 0.7464], ["O", 0.9838, 0.4946, 0.4799], ["O", 0.4933, 0.4538, 0.8341], ["O", 0.0989, 0.4242, 0.8203], ["O", 0.5831, 0.2825, 0.8826], ["Si", 0.9673, 0.6618, 0.7393], ["Hf", 0.0321, 0.2697, 0.8502], ["O", 0.6326, 0.6155, 0.4479], ["O", 0.7241, 0.0086, 0.5155], ["Si", 0.5989, 0.0973, 0.5138], ["Hf", 0.5876, 0.9198, 0.7366], ["Si", 0.3496, 0.8308, 0.4887], ["O", 0.7183, 0.0908, 0.4446], ["O", 0.6729, 0.7577, 0.5369], ["Hf", 0.9551, 0.4395, 0.7786], ["O", 0.1829, 0.243, 0.8835], ["O", 0.091, 0.0303, 0.54], ["Hf", 0.7615, 0.8836, 0.5597], ["Hf", 0.6638, 0.1513, 0.91], ["O", 0.6996, 0.054, 0.8598], ["O", 0.0661, 0.6027, 0.8875], ["O", 0.5449, 0.6941, 0.645], ["O", 0.6506, 0.2309, 0.5128], ["O", 0.1015, 0.6683, 0.5465], ["Si", 0.1223, 0.2127, 0.6148], ["Si", 0.7636, 0.2658, 0.7939], ["O", 0.6592, 0.9388, 0.6027], ["O", 0.2742, 0.7579, 0.7982], ["Si", 0.3301, 0.2667, 0.8827], ["O", 0.796, 0.2509, 0.9213], ["O", 0.316, 0.6993, 0.6245], ["O", 0.1755, 0.2733, 0.6546], ["Si", 0.8615, 0.3692, 0.9355], ["O", 0.2698, 0.9506, 0.9552], ["Hf", 0.2307, 0.8905, 0.8389], ["Si", 0.1306, 0.6294, 0.9336], ["Si", 0.4097, 0.5148, 0.8688], ["O", 0.6586, 0.7927, 0.7067], ["O", 0.0177, 0.6677, 0.9585], ["Si", 0.8019, 0.8808, 0.9356], ["Si", 0.6588, 0.6866, 0.674], ["Hf", 0.1347, 0.5978, 0.494], ["O", 0.1737, 0.2464, 0.571], ["O", 0.7651, 0.8512, 0.4609], ["O", 0.9377, 0.7858, 0.7606], ["O", 0.915, 0.0174, 0.5919], ["O", 0.796, 0.1174, 0.6509], ["O", 0.9277, 0.0102, 0.472], ["Si", 0.337, 0.5596, 0.7192], ["O", 0.0281, 0.353, 0.7331], ["Si", 0.8656, 0.1475, 0.6101]]}, "definitions": "The barrier for holes is the channel's valence edge less the insulator's, and that for electrons is the insulator's conduction edge less the channel's. By our own rule, the glass's valence edge passes over one filled level for every 20 anions, which in oxides usually puts it 0.2 to 0.7 eV under the highest, and with nitrogen can put it further. Its conduction edge passes over up to as many empty levels that are spread over fewer than ten atoms.", "run_times": ["r²SCAN and HSE06 on the channel's crystal in our DFT code (8 atoms): 46 s on 16 vCPUs (Intel Xeon).", "melt, quench and vibrations of the glass with PET-MAD, 6 runs (111 atoms): 2,100 to 2,562 s each on 4 vCPUs (AMD EPYC).", "r²SCAN relaxation of the glass in our DFT code, 6 runs (111 atoms): 136 to 384 s each on 16 vCPUs (AMD EPYC, Intel Xeon).", "levels of the glass in our DFT code, once with HSE06 and twice with dielectric-dependent PBE0, 6 runs (111 atoms): 381 to 595 s each on 16 vCPUs (AMD EPYC, Intel Xeon).", "melt and quench of the insulator on the channel with PET-MAD, 10 runs (241 atoms): 856 to 1,447 s each on 16 vCPUs (AMD EPYC, Intel Xeon).", "r²SCAN relaxation of the stack in our DFT code, 10 runs (241 atoms): 224 to 733 s each on 16 vCPUs (AMD EPYC, Intel Xeon)."]}